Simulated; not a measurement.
{"material": "amorphous SiO₂/largely crystalline HfO₂ with an oxide layer of 75% Al and 25% W", "family": "dipole layers between amorphous silica and largely crystalline hafnia", "design": {"dopant": "W", "codopant": "Al", "share": 75}, "added_cations_1e14_per_cm2": {"Al": 5.44, "W": 1.81}, "method": "Learned potentials made this structure. NEP89 quenched the two films, and PET-MAD relaxed them, and then, with every mass set to 25 u, melted the middle of the stack at 5000 K, held it at 3200 K for 4.5 ps, cooled it to 1400 K in 9 ps and then to 100 K, and relaxed it. r²SCAN at 500 eV (PAW, Γ point, dipole correction) then relaxed it for up to 12 steps, towards 0.12 eV/Å. Atoms tagged 0 stayed where the potentials put them, and those tagged 2 moved as one body. The undoped stacks' and crystalline oxides' values were calculated beforehand in the DFT code, with the same PAW files. A threshold shift is the vacuum step of a blank, which is the same stack with a layer of HfO₂, less this stack's.", "check_against_measurements": "This method missed its check: for six elements, differences between mean shifts were 0.32 V off, where 0.25 was allowed and predicting no change gives 0.44. That supports a large change's direction, and not its size. The other quantities are unchecked. Measured with Al alone, in other stacks: +40 mV for each 10¹⁴/cm² (Suarez-Segovia et al., IEEE Electron Device Letters), and +0.12 V for 0.56 nm of its oxide (Zheng et al., IEEE Transactions on Electron Devices, 2022). No measured shift was compared for W.", "limits": "There is no silicon channel, gate metal or fixed charge, and the layer was put at the interface by hand. The potentials have no explicit long-range electrostatics. PET-MAD's energies favour large dipoles more than r²SCAN's do, so it probably exaggerates differences between layers. The slab's free faces can set its gap. The melt's height is fixed by an assumed volume for each oxide, which the added thickness mostly repeats.", "note": "This is one small glass. Its step scatters from glass to glass by 0.6 to 1.2 V, depending on the layer, so only the mean of many is a prediction. A state's shares are as the DFT code divides it among the atoms, and another division would give other shares.", "zero_of_the_shifts": "The blank only adds HfO₂ to HfO₂, which should shift nothing, yet its vacuum step lies 0.26 ± 0.05 V from that of the stack with no layer, for an unknown cause. So the zero of these shifts is unsure by about that much, and those from the blank were mostly more negative than the measured ones.", "threshold_shift_of_all_cells_V": {"mean": 0.065, "standard_error": 0.077, "cells": 125, "mean_from_the_stack_with_no_layer": 0.329}, "r2SCAN": {"vacuum_step_hafnia_less_silica_eV": -2.575, "slab_gap_eV": 2.09, "highest_filled_state_shares": {"O": 0.95, "Si": 0.02, "Hf": 0.01, "W": 0.01, "Al": 0.02}, "lowest_empty_state_shares": {"O": 0.37, "Si": 0.0, "Hf": 0.06, "W": 0.56, "Al": 0.0}, "threshold_shift_V": 1.075, "largest_force_left_eV_per_angstrom": 0.111, "dopants": {"Al": {"effective_coordination_number": 3.76, "oxygen_bond_angstrom": 1.766, "share_of_its_oxygens_on_Si": 0.6, "share_of_its_oxygens_on_Hf": 0.3}, "W": {"effective_coordination_number": 5.22, "oxygen_bond_angstrom": 1.877, "share_of_its_oxygens_on_Si": 0.27, "share_of_its_oxygens_on_Hf": 0.45}}, "Si_O_Si_bridges": 38, "oxygens_on_one_Si": 21, "O_O_bonds": 0}, "structure_from_the_learned_potentials": {"cell_angstrom": [10.5, 10.5, 29.0], "elements": "O Si O O O O Si O O O Si O O O Si O O Si O Si O Si O O O Si O Si Si O Si Si O O O O Si O O O O O Si O O O O O Si Si Si Si O O O O O O O O Si O O Si Si Si O O Si O Si O O Hf O Hf Hf Hf Hf O Hf O Hf Hf O O Hf O Hf O Hf O Hf O O Hf O O O Hf O Hf O O O O O O O O O O Hf O O O O O O O O O O O Hf Hf Hf O Hf O O Hf O O O O Hf O Hf O Hf O O O O W O O Al O O O O Al O O O O Al O Al W O Al Al O O", "tags": "01010000100110100100010101110100001000111101111011010101101111101001001111221122122112121211222211111221222112212122211112221221111212111222212111111111111111111111111", "positions_angstrom": [[2.121, 7.28, 5.208], [6.69, 8.668, 9.925], [10.264, 1.556, 7.943], [9.519, 9.782, 18.264], [2.691, 8.242, 7.697], [8.355, 8.876, 6.762], [4.831, 10.38, 6.092], [0.05, 10.174, 5.982], [4.24, 3.842, 13.214], [6.27, 8.581, 8.33], [0.687, 0.964, 6.719], [3.207, 8.946, 10.908], [1.242, 2.197, 9.918], [10.127, 7.461, 5.579], [2.7, 7.447, 10.946], [0.096, 8.623, 7.995], [5.405, 4.219, 6.358], [5.322, 5.944, 10.15], [1.073, 3.748, 7.548], [0.381, 2.865, 8.702], [3.674, 9.359, 5.513], [9.79, 3.91, 11.028], [3.021, 3.514, 5.685], [8.168, 9.02, 10.424], [0.8, 4.905, 5.224], [3.99, 3.127, 14.676], [6.136, 0.291, 15.069], [2.778, 0.665, 13.347], [0.868, 6.426, 5.792], [5.691, 4.792, 11.224], [1.425, 3.586, 5.972], [3.498, 0.993, 8.314], [4.831, 1.484, 5.617], [4.603, 10.494, 7.684], [5.68, 9.752, 10.596], [6.742, 6.724, 6.601], [9.913, 8.779, 6.532], [4.023, 2.496, 7.916], [3.566, 0.78, 9.894], [0.427, 2.558, 16.584], [10.071, 10.215, 15.461], [8.515, 4.894, 11.465], [6.857, 8.356, 6.844], [3.243, 1.7, 14.48], [9.81, 2.395, 11.614], [9.755, 3.807, 9.403], [6.374, 7.14, 10.419], [1.055, 6.288, 7.41], [9.278, 2.734, 16.752], [8.737, 6.287, 12.231], [1.317, 7.613, 8.3], [8.95, 9.928, 14.329], [0.813, 2.128, 5.569], [9.94, 9.106, 13.258], [2.126, 0.716, 7.462], [9.873, 7.202, 11.494], [1.65, 1.367, 12.412], [6.137, 9.443, 5.848], [6.83, 3.231, 13.087], [1.474, 7.322, 9.864], [4.186, 10.216, 10.95], [0.081, 10.399, 10.888], [8.948, 4.053, 17.813], [5.452, 5.758, 6.971], [5.718, 4.326, 12.78], [3.242, 7.932, 6.18], [4.287, 6.706, 6.364], [3.825, 6.415, 10.492], [4.372, 2.923, 6.373], [5.309, 5.519, 8.578], [0.569, 1.392, 11.215], [7.599, 7.24, 12.828], [4.344, 9.912, 19.896], [5.89, 3.048, 19.678], [2.468, 3.436, 21.771], [4.218, 4.85, 22.257], [2.327, 3.343, 19.665], [9.48, 3.255, 19.732], [4.218, 10.097, 22.27], [5.972, 5.962, 21.977], [9.524, 8.328, 19.638], [9.467, 3.432, 21.775], [0.718, 4.847, 22.257], [0.899, 6.699, 17.372], [5.742, 1.37, 18.349], [2.468, 0.71, 21.974], [4.286, 5.828, 18.486], [4.217, 8.723, 23.742], [7.774, 0.555, 18.408], [7.714, 3.474, 23.73], [0.673, 0.546, 18.567], [5.399, 2.945, 15.414], [9.469, 2.181, 23.359], [2.467, 8.684, 21.787], [4.214, 3.478, 23.728], [0.719, 10.096, 22.27], [7.748, 7.248, 19.863], [4.333, 7.312, 19.933], [7.661, 2.072, 19.846], [7.7, 5.74, 18.382], [8.291, 0.691, 13.664], [7.72, 4.848, 22.26], [0.718, 6.282, 23.788], [6.632, 9.422, 17.756], [4.218, 1.039, 23.787], [5.965, 3.438, 21.773], [5.966, 8.685, 21.787], [4.094, 4.614, 20.098], [7.834, 4.629, 20.099], [0.719, 1.038, 23.789], [0.721, 3.476, 23.728], [7.969, 6.076, 15.75], [2.468, 7.429, 23.366], [5.916, 4.417, 18.228], [7.724, 6.282, 23.791], [9.468, 0.705, 21.979], [5.97, 0.71, 21.977], [5.996, 6.89, 18.066], [9.412, 6.853, 18.023], [6.03, 5.663, 13.834], [0.674, 9.802, 20.19], [9.469, 5.96, 21.973], [9.466, 8.681, 21.786], [4.218, 6.283, 23.786], [6.125, 8.4, 19.555], [7.717, 10.095, 22.272], [5.968, 2.186, 23.358], [0.432, 5.179, 16.083], [2.557, 8.366, 19.661], [0.789, 1.998, 19.937], [7.646, 9.818, 20.118], [2.469, 2.186, 23.356], [0.842, 7.371, 19.456], [2.467, 5.962, 21.972], [0.625, 4.504, 20.129], [9.763, 5.871, 13.558], [7.053, 1.981, 14.692], [7.718, 1.036, 23.792], [9.47, 7.428, 23.366], [0.718, 8.723, 23.742], [5.97, 7.431, 23.368], [2.222, 9.841, 14.06], [7.713, 8.722, 23.744], [2.332, 4.59, 17.995], [2.093, 7.078, 12.396], [3.956, 0.664, 18.467], [2.545, 1.804, 18.025], [2.365, 9.892, 18.371], [9.437, 5.1, 15.141], [2.945, 4.05, 15.467], [7.92, 8.69, 14.848], [0.92, 7.889, 15.89], [2.854, 7.172, 17.908], [1.61, 3.844, 16.479], [0.627, 4.663, 11.529], [4.322, 10.27, 16.965], [4.058, 2.081, 19.917], [4.091, 0.348, 12.422], [0.807, 9.183, 14.73], [8.847, 3.474, 15.279], [0.683, 6.156, 12.324], [6.929, 7.089, 14.623], [5.551, 7.92, 15.42], [9.608, 9.074, 11.413], [5.762, 9.585, 16.173], [9.516, 1.754, 18.291], [7.996, 1.654, 16.575]]}, "structure_after_r2SCAN": {"cell_angstrom": [10.5, 10.5, 29.0], "elements": "O Si O O O O Si O O O Si O O O Si O O Si O Si O Si O O O Si O Si Si O Si Si O O O O Si O O O O O Si O O O O O Si Si Si Si O O O O O O O O Si O O Si Si Si O O Si O Si O O Hf O Hf Hf Hf Hf O Hf O Hf Hf O O Hf O Hf O Hf O Hf O O Hf O O O Hf O Hf O O O O O O O O O O Hf O O O O O O O O O O O Hf Hf Hf O Hf O O Hf O O O O Hf O Hf O Hf O O O O W O O Al O O O O Al O O O O Al O Al W O Al Al O O", "tags": "01010000100110100100010101110100001000111101111011010101101111101001001111221122122112121211222211111221222112212122211112221221111212111222212111111111111111111111111", "positions_angstrom": [[2.121, 7.28, 5.208], [6.564, 8.699, 9.933], [10.264, 1.556, 7.943], [8.997, 9.854, 18.107], [2.691, 8.242, 7.697], [8.355, 8.876, 6.762], [4.831, 10.38, 6.092], [0.05, 10.174, 5.982], [3.912, 3.894, 13.138], [6.27, 8.581, 8.33], [0.687, 0.964, 6.719], [3.142, 8.917, 10.995], [1.182, 2.216, 9.956], [10.127, 7.461, 5.579], [2.588, 7.436, 10.962], [0.096, 8.623, 7.995], [5.405, 4.219, 6.358], [5.18, 5.976, 10.115], [1.073, 3.748, 7.548], [0.381, 2.865, 8.702], [3.674, 9.359, 5.513], [9.66, 3.914, 10.962], [3.021, 3.514, 5.685], [8.038, 9.027, 10.444], [0.8, 4.905, 5.224], [3.646, 3.196, 14.608], [5.709, 0.332, 14.914], [2.568, 0.667, 13.341], [0.868, 6.426, 5.792], [5.498, 4.806, 11.174], [1.425, 3.586, 5.972], [3.498, 0.993, 8.314], [4.831, 1.484, 5.617], [4.603, 10.494, 7.684], [5.574, 9.796, 10.615], [6.742, 6.724, 6.601], [9.913, 8.779, 6.532], [4.023, 2.496, 7.916], [3.47, 0.755, 9.89], [-0.025, 2.578, 16.576], [9.804, 10.268, 15.416], [8.372, 4.91, 11.352], [6.857, 8.356, 6.844], [2.972, 1.727, 14.476], [9.64, 2.394, 11.541], [9.719, 3.815, 9.344], [6.171, 7.201, 10.454], [1.055, 6.288, 7.41], [8.813, 2.788, 16.655], [8.578, 6.289, 12.149], [1.317, 7.613, 8.3], [8.682, 9.977, 14.274], [0.813, 2.128, 5.569], [9.717, 9.176, 13.216], [2.126, 0.716, 7.462], [9.744, 7.224, 11.479], [1.433, 1.375, 12.434], [6.137, 9.443, 5.848], [6.513, 3.288, 13.026], [1.371, 7.371, 9.879], [4.07, 10.224, 10.979], [-0.027, 10.401, 10.841], [8.444, 4.113, 17.689], [5.452, 5.758, 6.971], [5.399, 4.375, 12.719], [3.242, 7.932, 6.18], [4.287, 6.706, 6.364], [3.661, 6.397, 10.41], [4.372, 2.923, 6.373], [5.309, 5.519, 8.578], [0.42, 1.402, 11.186], [7.411, 7.201, 12.75], [3.849, 9.977, 19.737], [5.382, 3.125, 19.545], [1.95, 3.509, 21.627], [3.7, 4.923, 22.113], [1.846, 3.4, 19.528], [8.98, 3.328, 19.601], [3.7, 10.17, 22.126], [5.454, 6.035, 21.832], [9.027, 8.41, 19.483], [8.949, 3.505, 21.631], [0.2, 4.92, 22.113], [0.437, 6.723, 17.263], [5.246, 1.47, 18.197], [1.95, 0.783, 21.83], [3.8, 5.906, 18.366], [3.699, 8.796, 23.598], [7.252, 0.634, 18.297], [7.196, 3.547, 23.586], [0.151, 0.618, 18.348], [5.064, 3.058, 15.344], [8.951, 2.254, 23.215], [1.949, 8.757, 21.643], [3.696, 3.551, 23.584], [0.201, 10.168, 22.126], [7.252, 7.322, 19.722], [3.835, 7.378, 19.816], [7.144, 2.142, 19.74], [7.21, 5.819, 18.247], [8.006, 0.744, 13.641], [7.202, 4.921, 22.116], [0.199, 6.355, 23.644], [6.125, 9.494, 17.63], [3.7, 1.112, 23.643], [5.447, 3.51, 21.629], [5.447, 8.758, 21.643], [3.604, 4.676, 19.97], [7.331, 4.703, 19.964], [0.2, 1.11, 23.645], [0.203, 3.549, 23.584], [7.609, 6.114, 15.603], [1.95, 7.502, 23.222], [5.422, 4.492, 18.107], [7.205, 6.354, 23.646], [8.95, 0.778, 21.835], [5.452, 0.783, 21.832], [5.504, 6.963, 17.932], [8.935, 6.921, 17.897], [5.662, 5.753, 13.726], [0.143, 9.896, 20.029], [8.951, 6.033, 21.828], [8.948, 8.754, 21.641], [3.7, 6.356, 23.642], [5.622, 8.464, 19.415], [7.198, 10.168, 22.128], [5.45, 2.258, 23.213], [0.009, 5.169, 16.024], [2.067, 8.456, 19.513], [0.32, 2.066, 19.734], [7.136, 9.886, 19.987], [1.951, 2.259, 23.212], [0.353, 7.463, 19.324], [1.949, 6.035, 21.828], [0.124, 4.572, 19.985], [9.553, 5.857, 13.489], [6.668, 2.0, 14.577], [7.2, 1.109, 23.648], [8.952, 7.501, 23.222], [0.2, 8.796, 23.598], [5.452, 7.504, 23.224], [1.998, 9.843, 14.057], [7.195, 8.795, 23.6], [1.88, 4.662, 17.881], [1.971, 7.029, 12.4], [3.479, 0.74, 18.295], [2.137, 1.922, 17.818], [1.868, 10.0, 18.232], [9.066, 5.114, 15.023], [2.531, 4.079, 15.361], [7.631, 8.739, 14.735], [0.512, 7.882, 15.767], [2.372, 7.26, 17.795], [1.2, 3.843, 16.384], [0.475, 4.651, 11.536], [3.849, 10.334, 16.804], [3.555, 2.125, 19.8], [3.905, 0.386, 12.439], [0.527, 9.227, 14.651], [8.469, 3.495, 15.164], [0.534, 6.151, 12.305], [6.613, 7.156, 14.477], [5.222, 7.99, 15.263], [9.494, 9.089, 11.367], [5.301, 9.644, 16.021], [8.982, 1.818, 18.212], [7.546, 1.701, 16.462]]}, "run_times": ["melt and quench of 2 cells with the learned potential PET-MAD, 64 runs (167 atoms): 2,477 to 5,431 s each on 4 vCPUs (AMD EPYC, Intel Xeon).", "r²SCAN relaxation, 128 runs (167 atoms): 90 to 1,024 s each on 16 vCPUs (AMD EPYC, Intel Xeon).", "HSE06 single point, 4 runs (167 atoms): 403 to 511 s each on 16 vCPUs (AMD EPYC)."]}